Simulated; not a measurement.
{"material": "amorphous Tb₀.₆Si₀.₄O₁.₇ on GaN", "family": "amorphous insulators on GaN and silicon carbide", "design": {"channel": "GaN", "host": "Tb", "guest": "Si", "share": 0.4, "nitrogen": 0}, "what": "one cell of amorphous Tb₀.₆Si₀.₄O₁.₇", "formula": "Tb24O68Si16", "method": "Quenched from the melt with the learned potential PET-MAD, which also gave the vibrations, and relaxed with its cell in r²SCAN (our DFT code). The gap with vibrations is from one snapshot, so its difference from the gap at rest is noisy. A gap is at Γ. It passes over one filled level for every 20 anions, and up to as many empty ones that are spread over fewer than ten atoms. The optical permittivity is from r²SCAN in VASP.", "check_against_measurements": {"summary": "Barriers for holes were compared with 18 photoemission values from three groups, mostly of simple oxides on GaN. A change of insulator within one group's values was 0.63 eV off, against 1.03 eV for predicting no change, but among the metal oxides alone it was hardly better than predicting no change. Barriers for electrons failed the same check (1.6 eV off, no better than no change), and oxynitrides, the interface's own dipole and the other properties are unchecked.", "properties": {"barrier for holes": {"bar": "missed, with an error in a change of 0.63 eV, where 0.5 was allowed and predicting no change gives 1.03", "least_change_taken_as_resolved": "0.65 eV"}}, "failed": {"barrier for electrons": "an error in a change of 1.63 eV, against a bar of 0.50 and 1.60 for predicting no change"}}, "known_limit": "Against 12 measured cases on GaN and SiC, ten of this method's conduction edges were within about 0.8 eV, as often high as low. MgO's was about 3 eV too low, and that of an oxide of Al and Ti 1.5 eV too high. So a change in the barrier for electrons between insulators was no better than predicting none. Where our DFT code holds a lanthanide's 4f shell in the core, it uses pslibrary's PAW files with an added f projector. That projector was set by agreement with VASP, so a repeat in VASP isn't wholly independent.", "caveats": ["The learned potential treated Tb as Y. DFT has Tb with its 4f shell in the core, so the edges leave out any 4f levels.", "By our own rule, a cell is partly crystallised if its cations' strongest Bragg peak is over half a perfect crystal's. Glassy ones have 0.15 to 0.4 of it, and some lie between.", "The hybrid's gaps of these glasses can miss those of real films by about 2 eV either way. Silica's is 9.9 eV against a measured 8.9 (Afanas'ev and Stesmans, 2000), and MgO's barriers on GaN are 2.3 eV for holes and 0.1 for electrons, against a measured 1.2 and 2.8 (Supardan and colleagues, 2019)."], "quench_ps": 13.8, "partly_crystallised": false, "density_g_cm3": 5.714, "optical_permittivity_zz": 3.104, "gap_ev": {"r2scan": 4.402, "hse06": 5.45, "dielectric_dependent_pbe0": 6.858, "dielectric_dependent_pbe0_with_vibrations": 6.547}, "cations": {"Si": {"anions_around": 4.0, "median_bond_angstrom": 1.632}, "Tb": {"anions_around": 6.5, "median_bond_angstrom": 2.329}}, "largest_force_left_ev_angstrom": 0.046, "structure_from_learned_potential": {"lattice_angstrom": [[11.612, 0.0, 0.0], [0.0, 11.612, 0.0], [0.0, 0.0, 11.612]], "sites_fractional": [["O", 0.7285, 0.7939, 0.375], ["O", 0.3563, 0.6598, 0.5425], ["Si", 0.0271, 0.8194, 0.0239], ["O", 0.6064, 0.0139, 0.1129], ["O", 0.4979, 0.7945, 0.3612], ["O", 0.6376, 0.4102, 0.8253], ["O", 0.0927, 0.3519, 0.1596], ["O", 0.7128, 0.1373, 0.5898], ["O", 0.2008, 0.8891, 0.3899], ["Tb", 0.7882, 0.8811, 0.8789], ["O", 0.5807, 0.7592, 0.9213], ["Tb", 0.9417, 0.4632, 0.7959], ["O", 0.0569, 0.4196, 0.9437], ["Tb", 0.0603, 0.7691, 0.7752], ["O", 0.0527, 0.7064, 0.1038], ["Tb", 0.7151, 0.3698, 0.9878], ["O", 0.9359, 0.7614, 0.9319], ["Tb", 0.8086, 0.1168, 0.4154], ["Tb", 0.0211, 0.5631, 0.5112], ["O", 0.3289, 0.4216, 0.2338], ["O", 0.1808, 0.1175, 0.6132], ["O", 0.9171, 0.416, 0.4306], ["Tb", 0.6342, 0.5964, 0.8173], ["Tb", 0.4603, 0.4784, 0.1113], ["Tb", 0.6129, 0.1945, 0.2036], ["Si", 0.3642, 0.1287, 0.355], ["O", 0.3661, 0.9679, 0.6485], ["O", 0.5236, 0.2873, 0.6303], ["Tb", 0.5387, 0.0929, 0.538], ["O", 0.2053, 0.9253, 0.1735], ["Tb", 0.6262, 0.9175, 0.2725], ["Tb", 0.5186, 0.872, 0.7702], ["Tb", 0.2787, 0.9736, 0.9977], ["Si", 0.4692, 0.7048, 0.2617], ["Si", 0.3962, 0.5818, 0.651], ["O", 0.8095, 0.991, 0.2591], ["O", 0.2274, 0.2839, 0.7964], ["O", 0.8817, 0.685, 0.4802], ["O", 0.9452, 0.8034, 0.2934], ["Si", 0.341, 0.6959, 0.8769], ["O", 0.0314, 0.0132, 0.2935], ["O", 0.3302, 0.6947, 0.2475], ["Tb", 0.7476, 0.4305, 0.3197], ["Si", 0.8417, 0.7191, 0.3502], ["O", 0.4367, 0.0633, 0.9739], ["O", 0.3605, 0.8315, 0.8955], ["O", 0.0154, 0.6031, 0.6957], ["Si", 0.9593, 0.3314, 0.5352], ["Si", 0.9986, 0.3576, 0.0621], ["O", 0.6251, 0.0799, 0.3691], ["Si", 0.9305, 0.9345, 0.2352], ["O", 0.6326, 0.5782, 0.0347], ["O", 0.5713, 0.9075, 0.5846], ["Si", 0.6212, 0.7185, 0.0458], ["O", 0.8378, 0.2794, 0.8503], ["O", 0.2115, 0.6583, 0.8432], ["O", 0.3113, 0.4834, 0.7025], ["O", 0.5285, 0.5268, 0.6357], ["Tb", 0.2598, 0.2726, 0.1477], ["Tb", 0.3734, 0.8512, 0.4871], ["O", 0.9512, 0.1949, 0.5233], ["O", 0.3463, 0.3661, 0.0111], ["O", 0.1235, 0.8707, 0.9412], ["O", 0.6313, 0.1963, 0.0002], ["O", 0.6188, 0.3799, 0.1588], ["O", 0.8747, 0.3758, 0.6416], ["Tb", 0.7105, 0.2868, 0.6966], ["Si", 0.2368, 0.0099, 0.6806], ["O", 0.6893, 0.7676, 0.7373], ["O", 0.3696, 0.1946, 0.4764], ["O", 0.0915, 0.3773, 0.5649], ["O", 0.4227, 0.1909, 0.245], ["O", 0.9034, 0.8776, 0.7221], ["Tb", 0.249, 0.4574, 0.8878], ["O", 0.88, 0.431, 0.0906], ["Si", 0.1701, 0.988, 0.294], ["Si", 0.5246, 0.4049, 0.5529], ["O", 0.6381, 0.4064, 0.4745], ["Si", 0.1742, 0.1735, 0.8618], ["O", 0.8138, 0.5533, 0.8892], ["Si", 0.9171, 0.1745, 0.904], ["O", 0.5071, 0.5741, 0.2839], ["O", 0.6247, 0.9938, 0.8729], ["O", 0.8275, 0.61, 0.2638], ["O", 0.7466, 0.7744, 0.07], ["Tb", 0.7639, 0.8334, 0.5736], ["O", 0.8774, 0.9652, 0.5074], ["O", 0.416, 0.0034, 0.3854], ["Tb", 0.9856, 0.0313, 0.635], ["O", 0.4276, 0.6765, 0.7571], ["O", 0.5339, 0.7609, 0.1489], ["O", 0.3954, 0.419, 0.5003], ["O", 0.1941, 0.1568, 0.9978], ["Tb", 0.8684, 0.6227, 0.0652], ["O", 0.3836, 0.5961, 0.9648], ["O", 0.8605, 0.0517, 0.896], ["Si", 0.5744, 0.067, 0.9846], ["O", 0.0365, 0.1653, 0.8226], ["O", 0.1485, 0.6065, 0.3874], ["Tb", 0.3253, 0.5331, 0.3717], ["O", 0.2289, 0.1149, 0.3079], ["O", 0.9601, 0.9164, 0.0996], ["O", 0.1426, 0.9064, 0.6677], ["Tb", 0.1505, 0.7417, 0.2632], ["O", 0.7684, 0.2545, 0.2922], ["O", 0.9513, 0.2268, 0.0293], ["Tb", 0.2676, 0.3004, 0.6059], ["O", 0.2374, 0.0533, 0.8161]]}, "structure_after_r2scan": {"lattice_angstrom": [[11.526, 0.033, 0.254], [0.033, 11.827, -0.021], [0.254, -0.021, 11.414]], "sites_fractional": [["O", 0.7217, 0.8046, 0.3806], ["O", 0.3378, 0.6609, 0.5559], ["Si", 0.0308, 0.8109, 0.0183], ["O", 0.5759, 0.0149, 0.1244], ["O", 0.4981, 0.786, 0.3983], ["O", 0.6324, 0.4158, 0.827], ["O", 0.0715, 0.3211, 0.1681], ["O", 0.7188, 0.1618, 0.5882], ["O", 0.1684, 0.8994, 0.3923], ["Tb", 0.8143, 0.8806, 0.88], ["O", 0.5582, 0.7551, 0.9407], ["Tb", 0.9571, 0.4591, 0.7964], ["O", 0.0587, 0.4144, 0.9554], ["Tb", 0.0798, 0.7616, 0.763], ["O", 0.0562, 0.707, 0.1053], ["Tb", 0.716, 0.3592, 0.9807], ["O", 0.9492, 0.7446, 0.9254], ["Tb", 0.812, 0.1185, 0.4142], ["Tb", 0.9952, 0.5579, 0.5117], ["O", 0.3033, 0.436, 0.2323], ["O", 0.1826, 0.118, 0.6134], ["O", 0.929, 0.4019, 0.4081], ["Tb", 0.6346, 0.6026, 0.8328], ["Tb", 0.459, 0.4787, 0.1197], ["Tb", 0.6102, 0.193, 0.2071], ["Si", 0.3604, 0.1147, 0.3517], ["O", 0.3754, 0.9743, 0.6365], ["O", 0.5183, 0.2972, 0.6251], ["Tb", 0.5431, 0.1006, 0.56], ["O", 0.1962, 0.9274, 0.1712], ["Tb", 0.603, 0.924, 0.2929], ["Tb", 0.5277, 0.884, 0.7954], ["Tb", 0.2775, 0.9717, 0.9941], ["Si", 0.4666, 0.7052, 0.2919], ["Si", 0.3958, 0.5831, 0.654], ["O", 0.7922, 0.9919, 0.2495], ["O", 0.255, 0.2804, 0.7978], ["O", 0.8724, 0.69, 0.4777], ["O", 0.9346, 0.8119, 0.2875], ["Si", 0.3444, 0.6896, 0.8835], ["O", 0.0131, 0.0212, 0.2763], ["O", 0.3245, 0.7162, 0.2911], ["Tb", 0.7647, 0.4218, 0.3017], ["Si", 0.8314, 0.7267, 0.3484], ["O", 0.452, 0.0369, 0.9321], ["O", 0.3525, 0.8243, 0.8962], ["O", 0.024, 0.599, 0.6933], ["Si", 0.981, 0.3274, 0.515], ["Si", 0.9873, 0.3483, 0.0677], ["O", 0.6173, 0.088, 0.3821], ["Si", 0.9153, 0.9367, 0.2226], ["O", 0.6361, 0.5845, 0.0467], ["O", 0.606, 0.9342, 0.6215], ["Si", 0.6173, 0.7223, 0.059], ["O", 0.8392, 0.2845, 0.8245], ["O", 0.2169, 0.6478, 0.8483], ["O", 0.3171, 0.4785, 0.7018], ["O", 0.5255, 0.5304, 0.615], ["Tb", 0.254, 0.2748, 0.1575], ["Tb", 0.3342, 0.8476, 0.4836], ["O", 0.9604, 0.1947, 0.5195], ["O", 0.3542, 0.3616, 0.0178], ["O", 0.1252, 0.87, 0.934], ["O", 0.6297, 0.1864, 0.0013], ["O", 0.6171, 0.3761, 0.1581], ["O", 0.9028, 0.3945, 0.6237], ["Tb", 0.7165, 0.32, 0.6694], ["Si", 0.244, 0.013, 0.675], ["O", 0.7033, 0.768, 0.761], ["O", 0.3744, 0.1744, 0.4765], ["O", 0.1147, 0.372, 0.5332], ["O", 0.4142, 0.1897, 0.2441], ["O", 0.9227, 0.8654, 0.715], ["Tb", 0.2584, 0.4518, 0.8933], ["O", 0.8726, 0.4282, 0.1046], ["Si", 0.1517, 0.9937, 0.2903], ["Si", 0.5247, 0.4081, 0.5389], ["O", 0.6526, 0.4042, 0.4738], ["Si", 0.1872, 0.1785, 0.8625], ["O", 0.8173, 0.5387, 0.8915], ["Si", 0.9206, 0.1857, 0.8799], ["O", 0.4884, 0.5723, 0.2969], ["O", 0.6569, 0.9813, 0.8968], ["O", 0.8208, 0.6179, 0.263], ["O", 0.7464, 0.7746, 0.062], ["Tb", 0.7693, 0.8379, 0.5835], ["O", 0.878, 0.9729, 0.5134], ["O", 0.4056, 0.9849, 0.3607], ["Tb", 0.9873, 0.0332, 0.6424], ["O", 0.4369, 0.6667, 0.7639], ["O", 0.5364, 0.7603, 0.1758], ["O", 0.4007, 0.4088, 0.4784], ["O", 0.2025, 0.1579, 0.0002], ["Tb", 0.8638, 0.6195, 0.0628], ["O", 0.3825, 0.5931, 0.976], ["O", 0.8889, 0.0602, 0.8415], ["Si", 0.5776, 0.0582, 0.9883], ["O", 0.0532, 0.1986, 0.822], ["O", 0.1281, 0.616, 0.3942], ["Tb", 0.3021, 0.5346, 0.3843], ["O", 0.2201, 0.1117, 0.3124], ["O", 0.948, 0.9095, 0.0834], ["O", 0.1628, 0.9027, 0.6543], ["Tb", 0.1376, 0.7483, 0.2701], ["O", 0.7728, 0.2464, 0.2809], ["O", 0.9227, 0.2317, 0.0157], ["Tb", 0.2802, 0.2966, 0.6001], ["O", 0.2348, 0.0522, 0.8143]]}, "run_times": ["r²SCAN and HSE06 on the channel's crystal in our DFT code (4 atoms): 11 s on 16 vCPUs (Intel Xeon).", "melt, quench and vibrations of the glass with PET-MAD, 6 runs (108 atoms): 1,714 to 2,424 s each on 4 vCPUs (AMD EPYC).", "r²SCAN relaxation of the glass in our DFT code, 6 runs (108 atoms): 284 to 584 s each on 16 vCPUs (Intel Xeon).", "levels of the glass in our DFT code, once with HSE06 and twice with dielectric-dependent PBE0, 6 runs (108 atoms): 328 to 396 s each on 16 vCPUs (Intel Xeon).", "melt and quench of the insulator on the channel with PET-MAD, 10 runs (285 atoms): 568 to 1,985 s each on 16 vCPUs (AMD EPYC, Intel Xeon).", "r²SCAN relaxation of the stack in our DFT code, 10 runs (375 atoms): 320 to 768 s each on 16 vCPUs (AMD EPYC, Intel Xeon)."]}